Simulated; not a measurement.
{"formula": "KTl2InF6", "space_group": "I4/m", "property": "relaxed structure and formation energy", "method": {"name": "r²SCAN", "program": "our DFT code", "known_error": "On oxides and halides in our tests, it missed measured formation enthalpies by 0.07 eV per atom and volumes by 1% on average. Its competing phases and elements may have used any of our builds. Put on one zero, their energies agreed within 0.13 meV per atom in nine of ten, but about one magnetic run in fifty ended in another state."}, "notes": ["A learned potential took the relaxation's first steps, and DFT finished it. No distortion of lower symmetry was looked for, except any that an order of spins or orbitals brings, so the crystal may be unstable against one.", "The values with spin–orbit coupling rest on a further run, with no atom moved. All the others leave it out. In our tests on six compounds, our DFT code and VASP differed by 0.01 eV per atom on average in the coupling's effect on the formation energy.", "The hull is built from a list of measured and predicted phases of these elements, in the same method. Most of those were relaxed by a learned potential and then loosely by DFT, which in a few left the potential's cell as it was.", "Without spin–orbit coupling, which lowers free atoms of Tl, Pb, Bi and Po, the cohesive energy is too high.", "A label such as F1 counts that element's sites, in the structure's order.", "The formation energy is relative to bcc K, hcp Tl, tetragonal In and F₂ molecules.", "Without spin–orbit coupling, the gap in r²SCAN of a halide of Tl or Pb is typically about 10% too narrow.", "With spin–orbit coupling a gap in r²SCAN is usually too narrow, so it needn't be nearer the real one than the gap without."], "structure": {"cell": {"a": 6.312, "c": 9.26}, "sites": [["K", "2a", 0, 0, 0], ["Tl", "4d", 0, 0.5, 0.25], ["In", "2b", 0, 0, 0.5], ["F", "4e", 0, 0, 0.2751], ["F", "8h", 0.2059, 0.3508, 0]], "relaxed_in": "r²SCAN", "before_relaxation": {"source": "a calculated one, made by putting other elements into a structure from the Materials Project or the Crystallography Open Database and relaxing it with the learned potential PET-OMat", "space_group": "I4/m", "cell": {"a": 6.488, "c": 9.358}, "sites": [["K", "2a", 0, 0, 0], ["Tl", "4d", 0, 0.5, 0.25], ["In", "2b", 0, 0, 0.5], ["F", "4e", 0, 0, 0.2746], ["F", "8h", 0.2089, 0.3513, 0]]}}, "values": {"formation_energy_eV_per_atom": -2.535, "energy_above_hull_meV_per_atom": 0, "cohesive_energy_eV_per_atom": 3.8, "band_gap_eV": 4.43, "gap_is_direct": true, "least_direct_gap_eV": 4.43, "density_g_per_cm3": 6.09, "volume_Å3_per_atom": 18.45, "magnetic_order": "none", "formation_energy_with_spin_orbit_eV_per_atom": -2.494, "band_gap_with_spin_orbit_eV": 4.24, "least_direct_gap_with_spin_orbit_eV": 4.24, "dimensions_of_bonding": 3, "is_polar": false, "nearest_neighbours_Å": {"In–F": 2.08, "K–F": 2.55, "Tl–F": 2.82}, "neighbours": {"K": "6 F (2 at 2.55 and 4 at 2.57 Å) [KF₆ octahedron]", "Tl": "8 F (4 at 2.82 and 4 at 3.16 Å) [4 more F at 3.70 Å]", "In": "6 F at 2.08 Å [InF₆ octahedron]", "F1": "1 In at 2.08 Å, 1 K at 2.55 Å and 4 Tl at 3.16 Å", "F2": "1 In at 2.08 Å, 1 K at 2.57 Å and 2 Tl at 2.82 Å"}, "shortest_distances_of_other_pairs_Å": {"K–Tl": 3.91, "Tl–In": 3.91}, "lowest_mixture_of_other_formulas": [{"formula": "Tl2InF5", "space_group": "C2/c", "share_of_atoms": 0.533, "formation_energy_eV_per_atom": -2.404, "structure_is_by_analogy": true}, {"formula": "K3InF6", "space_group": "P2_1/c", "share_of_atoms": 0.333, "formation_energy_eV_per_atom": -2.995, "structure_is_from": "OQMD"}, {"formula": "TlF", "space_group": "Pbcm", "share_of_atoms": 0.133, "formation_energy_eV_per_atom": -1.882, "structure_is_from": "the Materials Project"}], "energy_above_that_mixture_meV_per_atom": -3}, "notes_on_the_results": {"notes": ["Through its 8 F, Tl shares edges with 6 Tl and 4 In, and corners with 4 Tl. Through its 6 F, In shares edges with 8 Tl. That count leaves out K.", "Another structure of this formula, one from Alexandria in space group P2_1/c, lies 4 meV per atom below the crystal, which counts as a tie, and has nearly the same volume.", "No moments survive from a start with parallel spins.", "The band gap is direct, at the zone-boundary point k = (0.5, 0.5, 0). Here k is in the reciprocal axes of the conventional cell."]}, "run_times": {"relaxation_and_ground_state": ["The learned potential PET-MAD, first guess at the structure, which DFT may not use (10 atoms): 11 s on 4 vCPUs (Intel Xeon).", "Our DFT code, r²SCAN single point, 3 runs (10 atoms): from 7 s (4×4×4 k-mesh) to 11 s (6×6×6 k-mesh) on 4 vCPUs (Intel Xeon), summing to 28 s.", "Our DFT code, r²SCAN relaxation (10 atoms, 4×4×4 k-mesh, 4 steps): 10 s on 4 vCPUs (Intel Xeon).", "Our DFT code, r²SCAN single point with band energies, 3 runs (10 atoms, 4×4×4 k-mesh): from 7 s (bands at 15 k-points) to 13 s (bands at 62 k-points) on 4 vCPUs (Intel Xeon), summing to 29 s.", "Our DFT code, r²SCAN+SOC single point with band energies, 2 runs (10 atoms, 4×4×4 k-mesh): 7 s (bands at 9 k-points) and 13 s (with a search for the band edges over many further k-points) on 16 vCPUs (Intel Xeon).", "Together these used 11 vCPU-minutes."]}}